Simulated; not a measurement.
{"formula": "SrSn3", "space_group": "P4mm", "property": "orbital make-up of the electronic states", "method": {"name": "r²SCAN, with Löwdin's projections of the states", "program": "our DFT code", "known_error": "In our tests on 61 crystals, our DFT code and VASP agreed within 0.05 eV on a centre and 1 point on a share nine times in ten, but another choice of orbitals often changes a share by 10 to 60% of itself, and typically moves a centre by 0.1 eV, or by 0.3 for an early metal's d and 0.7 for a metal's p."}, "notes": ["Our DFT code projects the states on free atoms' orbitals, made orthogonal by Löwdin's method, and our own script averages over energy, so counts and shares are approximate.", "A shell's centre is the mean energy of the middle 80% of its filled states, over all its element's atoms, and its marks are the means around their 10% and 90% points. Its count includes its share of the bonds, so a formally empty shell has one too.", "Energies are from the Fermi level, and states are counted down to −17 eV. A shell may have gaps between its marks, so its centre is a mean and needn't be a level. Weight in a distant band can pull a mark far out, and the centre too.", "Densities of states are of both spins, and are converged to about 5%, except beside narrow peaks and in dips. Those at the Fermi level are averaged over about 0.1 eV, so beside a steep edge they take in its tail.", "The rest of the states lies in shells that aren't named, such as most elements' outer s, or in no orbital, as between the atoms. Most metals' empty p shells aren't projected on, so their neighbours' counts and shares take in part of that weight.", "The empty d shell of Sr is projected on for the shares, and not for the counts.", "The d shell of Sr is wide enough to take in part of the neighbours' states, so its weight at the Fermi level can be too high.", "These states are calculated without spin–orbit coupling, which would split Sn 5p.", "The remaining notes are on the crystal's structure and ground state.", "r²SCAN puts grey tin, the reference for Sn, about 0.1 eV per atom too far below white tin, the metal (against the real difference in Mehl et al., arXiv:2010.07168). So a metal's formation energy can be about 0.1 eV too high for each Sn atom, as our fit to measured intermetallics also finds, with a wide scatter. That changes its energy above the hull only where elemental Sn is a competing phase."], "values": {"filled_shells": {"Sn 5s": {"electrons_per_atom": 1.7, "centre_eV": -7.01, "lower_mark_eV": -9.8, "upper_mark_eV": -2.6}, "Sn 5p": {"electrons_per_atom": 2.7, "centre_eV": -2.74, "lower_mark_eV": -7.3, "upper_mark_eV": -0.8}}, "states_at_the_fermi_level_per_eV_per_atom": 0.25, "mean_states_per_eV_per_atom_in_ranges_from_the_fermi_level": {"−1.5 to 0 eV": 0.4, "−0.3 to 0 eV": 0.15, "0 to 0.3 eV": 0.46, "0 to 1.5 eV": 0.52}, "shares_at_the_fermi_level_percent": {"Sn 5p": 70, "Sr 4d": 20, "Sn 5s": 6, "the rest": 4}, "states_at_the_fermi_level_per_eV_per_atom_of_its_element": {"Sr 4d": 0.2, "Sn 5s": 0.02, "Sn 5p": 0.24}}, "structure": {"cell": {"a": 4.749, "c": 5.327}, "sites": [["Sr", "1a", 0, 0, 0], ["Sn", "1b", 0.5, 0.5, 0.1466], ["Sn", "2c", 0.5, 0, 0.5197]], "relaxed_in": "r²SCAN", "starting_structure": "a calculated one from the Open Quantum Materials Database"}, "ground_state": {"method": "r²SCAN", "program": "our DFT code", "energy_above_hull_meV_per_atom": 53, "magnetic_order": "none"}, "notes_on_the_results": {"notes": ["Within 1.5 eV of the Fermi level the density of states, per eV and atom and averaged over about 0.1 eV, is highest (0.71) at +1.20 eV. Within 1.5 eV of the Fermi level it is lowest (0.14) at −0.15 eV."]}, "run_times": {"this_property": ["Our DFT code, r²SCAN single point with density of states, 2 runs (4 atoms, 448 k-points, 2,548-point k-mesh for the density of states): 55 to 79 s each on 4 vCPUs (Intel Xeon).", "Of these, the runs added for the analysis of the shells (methods run: r²SCAN) used 3.7 vCPU-minutes.", "Of these, the runs added for the analysis of the Fermi level (methods run: r²SCAN) used 5.3 vCPU-minutes.", "A calculation may also rest on runs that weren't added for it."]}}